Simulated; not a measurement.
{"material": "amorphous SiO₂/largely crystalline HfO₂ with an oxide layer of 75% Ta and 25% Ce", "family": "dipole layers between amorphous silica and largely crystalline hafnia", "design": {"dopant": "Ce", "codopant": "Ta", "share": 75}, "added_cations_1e14_per_cm2": {"Ce": 1.81, "Ta": 5.44}, "method": "Learned potentials made this structure. NEP89 quenched the two films, and PET-MAD relaxed them, and then, with every mass set to 25 u, melted the middle of the stack at 5000 K, held it at 3200 K for 4.5 ps, cooled it to 1400 K in 9 ps and then to 100 K, and relaxed it. r²SCAN at 500 eV (PAW, Γ point, dipole correction) then relaxed it for up to 12 steps, towards 0.12 eV/Å. Atoms tagged 0 stayed where the potentials put them, and those tagged 2 moved as one body. The undoped stacks' and crystalline oxides' values were calculated beforehand in the DFT code, with the same PAW files. A threshold shift is the vacuum step of a blank, which is the same stack with a layer of HfO₂, less this stack's.", "check_against_measurements": "This method missed its check: for six elements, differences between mean shifts were 0.32 V off, where 0.25 was allowed and predicting no change gives 0.44. That supports a large change's direction, and not its size. The other quantities are unchecked. No measured shift was compared for Ce.", "limits": "There is no silicon channel, gate metal or fixed charge, and the layer was put at the interface by hand. The potentials have no explicit long-range electrostatics. PET-MAD's energies favour large dipoles more than r²SCAN's do, so it probably exaggerates differences between layers. The slab's free faces can set its gap. The melt's height is fixed by an assumed volume for each oxide, which the added thickness mostly repeats.", "note": "This is one small glass. Its step scatters from glass to glass by 0.6 to 1.2 V, depending on the layer, so only the mean of many is a prediction. A state's shares are as the DFT code divides it among the atoms, and another division would give other shares.", "zero_of_the_shifts": "The blank only adds HfO₂ to HfO₂, which should shift nothing, yet its vacuum step lies 0.26 ± 0.05 V from that of the stack with no layer, for an unknown cause. So the zero of these shifts is unsure by about that much, and those from the blank were mostly more negative than the measured ones.", "threshold_shift_of_all_cells_V": {"mean": -0.377, "standard_error": 0.063, "cells": 125, "mean_from_the_stack_with_no_layer": -0.113}, "r2SCAN": {"vacuum_step_hafnia_less_silica_eV": -1.804, "slab_gap_eV": 1.877, "highest_filled_state_shares": {"O": 0.93, "Si": 0.0, "Hf": 0.05, "Ta": 0.01, "Ce": 0.02}, "lowest_empty_state_shares": {"O": 0.04, "Si": 0.0, "Hf": 0.0, "Ta": 0.0, "Ce": 0.96}, "threshold_shift_V": 0.514, "largest_force_left_eV_per_angstrom": 0.459, "dopants": {"Ce": {"effective_coordination_number": 6.39, "oxygen_bond_angstrom": 2.3, "share_of_its_oxygens_on_Si": 0.08, "share_of_its_oxygens_on_Hf": 0.58}, "Ta": {"effective_coordination_number": 5.21, "oxygen_bond_angstrom": 1.951, "share_of_its_oxygens_on_Si": 0.2, "share_of_its_oxygens_on_Hf": 0.52}}, "Si_O_Si_bridges": 45, "oxygens_on_one_Si": 6, "O_O_bonds": 0}, "structure_from_the_learned_potentials": {"cell_angstrom": [10.5, 10.5, 30.0], "elements": "O O O Si O Si Si Si Si O O O Si O O Si O O Si O Si O O Si O Si O Si O Si O O O O O Si O O Si O Si O O O O O O Si O O O O O O O Si O Si Si Si Si O Si O O O O O Si O O O O Hf O Hf Hf O O O O O O O O O Hf Hf O O O Hf O Hf O O O O Hf O Hf O O O Hf O Hf Hf O O O O Hf Hf Hf O Hf Hf O Hf O O O Hf Hf Hf O O O Hf O Hf O O O O O O O O Hf O O O O O Ta O O Ta O Ta O O O Ta Ta O O Ce Ce O O O O O O O O O Ta", "tags": "101001111001011111000011000010001111110101010010000100011110101101010100221221221222211121211122222122112111212212211112111122121221112121111222111111111111111111111111111", "positions_angstrom": [[4.321, 8.185, 9.988], [8.64, 5.703, 7.73], [2.18, 9.766, 9.314], [5.654, 4.928, 6.92], [6.681, 10.021, 9.029], [5.345, 0.339, 8.79], [1.595, 4.246, 12.305], [4.397, 6.769, 10.779], [1.948, 5.037, 9.434], [6.353, 4.644, 8.366], [8.553, 8.902, 7.612], [1.382, 2.665, 12.541], [1.719, 0.686, 8.711], [8.012, 1.886, 10.887], [8.511, 6.282, 12.073], [8.878, 0.596, 11.392], [4.656, 0.696, 10.219], [10.403, 0.744, 11.869], [2.967, 1.622, 6.142], [2.766, 3.223, 5.831], [8.082, 9.222, 9.109], [2.188, 3.916, 8.2], [7.864, 7.841, 9.989], [1.331, 1.38, 11.557], [8.873, 7.211, 5.583], [7.969, 4.474, 8.577], [9.904, 9.843, 5.571], [2.728, 4.519, 6.784], [8.858, 5.209, 14.504], [0.227, 0.651, 6.112], [0.451, 7.987, 6.952], [4.494, 1.259, 5.648], [0.501, 5.25, 13.003], [9.006, 10.114, 10.102], [8.16, 4.377, 10.142], [3.418, 8.835, 8.833], [1.398, 1.672, 9.948], [5.049, 8.184, 14.653], [8.563, 2.838, 6.189], [2.558, 0.394, 11.892], [8.208, 5.837, 6.159], [6.439, 3.765, 12.187], [2.876, 1.287, 7.736], [4.472, 2.053, 12.46], [8.455, 3.114, 7.803], [5.592, 3.574, 6.055], [1.284, 4.392, 10.72], [9.53, 8.482, 6.398], [0.432, 0.506, 7.727], [6.58, 5.996, 6.112], [1.726, 0.815, 5.45], [5.954, 6.24, 10.784], [4.114, 5.325, 7.046], [0.811, 6.047, 8.738], [7.326, 1.817, 5.774], [7.281, 7.091, 11.318], [4.816, 9.887, 12.605], [4.17, 0.621, 11.795], [5.151, 8.356, 13.04], [1.43, 6.865, 7.486], [7.823, 3.404, 11.407], [1.761, 5.754, 6.335], [9.359, 5.198, 12.964], [3.335, 5.735, 10.058], [8.563, 4.352, 5.503], [6.661, 8.076, 12.452], [5.712, 1.647, 7.887], [4.42, 9.757, 7.97], [5.797, 2.002, 6.316], [8.173, 0.242, 12.82], [2.737, 7.598, 8.117], [9.898, 2.016, 5.808], [8.23, 3.043, 22.737], [9.704, 10.042, 24.122], [6.912, 10.007, 18.825], [9.706, 3.042, 24.122], [1.867, 8.292, 23.018], [6.862, 8.214, 20.818], [0.5, 4.79, 24.489], [2.98, 6.542, 22.734], [6.644, 8.072, 17.043], [5.701, 6.544, 22.54], [8.559, 1.293, 24.55], [3.308, 4.792, 24.548], [8.228, 6.545, 22.738], [1.195, 7.3, 18.82], [5.327, 2.898, 20.49], [3.01, 8.355, 18.957], [0.499, 8.293, 24.492], [6.363, 1.45, 17.097], [5.7, 10.042, 22.541], [5.485, 10.145, 20.435], [4.057, 10.294, 18.705], [0.236, 6.854, 20.499], [0.454, 3.041, 22.534], [5.748, 1.292, 24.497], [2.982, 3.042, 22.733], [8.56, 8.294, 24.55], [4.454, 3.041, 24.124], [8.863, 0.452, 16.821], [7.117, 1.293, 23.026], [3.307, 1.293, 24.547], [4.195, 4.568, 20.493], [1.298, 0.649, 16.723], [7.119, 4.793, 23.024], [1.563, 2.664, 18.703], [5.286, 6.38, 20.435], [0.33, 10.091, 20.449], [0.451, 10.041, 22.535], [6.794, 4.823, 20.887], [0.452, 6.543, 22.535], [8.56, 4.795, 24.549], [7.812, 8.076, 18.97], [7.115, 8.294, 23.027], [1.869, 4.79, 23.018], [1.463, 1.263, 20.981], [2.82, 4.589, 18.718], [0.099, 6.648, 17.28], [5.264, 5.399, 14.273], [4.451, 10.042, 24.125], [1.638, 8.363, 20.951], [6.562, 4.278, 16.353], [1.316, 4.816, 20.554], [7.938, 4.696, 19.025], [1.868, 1.293, 23.018], [9.704, 6.543, 24.121], [9.198, 6.35, 19.317], [5.749, 4.792, 24.494], [8.469, 2.418, 14.882], [4.452, 6.541, 24.124], [5.703, 3.041, 22.54], [7.897, 1.411, 18.629], [1.568, 9.993, 18.827], [6.568, 6.349, 18.853], [3.306, 8.292, 24.546], [0.861, 8.119, 16.17], [0.499, 1.293, 24.489], [6.944, 1.317, 20.701], [3.669, 6.418, 19.051], [9.523, 8.559, 20.415], [0.392, 2.912, 20.372], [2.979, 10.042, 22.734], [8.228, 10.043, 22.737], [5.747, 8.292, 24.499], [3.982, 2.659, 18.622], [9.913, 9.893, 14.783], [2.596, 1.108, 18.1], [3.889, 8.191, 17.114], [4.368, 1.224, 20.849], [10.47, 9.772, 16.578], [1.369, 5.151, 17.458], [8.361, 0.525, 14.707], [9.674, 1.068, 19.647], [4.393, 8.364, 20.437], [3.765, 1.317, 16.584], [5.075, 2.842, 16.894], [8.331, 4.025, 15.949], [4.147, 4.618, 17.088], [8.702, 3.084, 17.606], [5.44, 9.789, 16.685], [5.171, 6.478, 16.128], [8.888, 5.52, 17.05], [4.134, 7.267, 12.315], [6.488, 3.165, 18.814], [9.047, 3.709, 12.406], [9.428, 8.533, 17.718], [4.903, 2.875, 14.954], [3.133, 4.51, 12.782], [6.742, 10.303, 15.023], [9.137, 3.702, 20.176], [4.847, 3.78, 13.307]]}, "structure_after_r2SCAN": {"cell_angstrom": [10.5, 10.5, 30.0], "elements": "O O O Si O Si Si Si Si O O O Si O O Si O O Si O Si O O Si O Si O Si O Si O O O O O Si O O Si O Si O O O O O O Si O O O O O O O Si O Si Si Si Si O Si O O O O O Si O O O O Hf O Hf Hf O O O O O O O O O Hf Hf O O O Hf O Hf O O O O Hf O Hf O O O Hf O Hf Hf O O O O Hf Hf Hf O Hf Hf O Hf O O O Hf Hf Hf O O O Hf O Hf O O O O O O O O Hf O O O O O Ta O O Ta O Ta O O O Ta Ta O O Ce Ce O O O O O O O O O Ta", "tags": "101001111001011111000011000010001111110101010010000100011110101101010100221221221222211121211122222122112111212212211112111122121221112121111222111111111111111111111111111", "positions_angstrom": [[4.429, 8.141, 9.854], [8.64, 5.703, 7.73], [2.239, 9.77, 9.29], [5.654, 4.928, 6.92], [6.681, 10.021, 9.029], [5.337, 0.3, 8.715], [1.586, 4.227, 12.249], [4.428, 6.728, 10.653], [1.945, 5.028, 9.408], [6.353, 4.644, 8.366], [8.553, 8.902, 7.612], [1.335, 2.661, 12.531], [1.719, 0.686, 8.711], [8.192, 1.947, 10.805], [8.519, 6.317, 12.166], [8.898, 0.571, 11.302], [4.56, 0.586, 10.107], [10.376, 0.686, 11.926], [2.967, 1.622, 6.142], [2.766, 3.223, 5.831], [8.082, 9.222, 9.109], [2.188, 3.916, 8.2], [7.868, 7.88, 10.056], [1.287, 1.35, 11.575], [8.873, 7.211, 5.583], [7.969, 4.474, 8.577], [9.904, 9.843, 5.571], [2.728, 4.519, 6.784], [9.12, 5.192, 14.634], [0.227, 0.651, 6.112], [0.451, 7.987, 6.952], [4.494, 1.259, 5.648], [0.563, 5.294, 12.963], [9.074, 10.136, 9.994], [8.231, 4.44, 10.139], [3.46, 8.835, 8.769], [1.351, 1.636, 9.965], [4.716, 8.045, 14.51], [8.563, 2.838, 6.189], [2.508, 0.356, 11.898], [8.208, 5.837, 6.159], [6.478, 3.674, 12.056], [2.876, 1.287, 7.736], [4.473, 2.0, 12.218], [8.455, 3.114, 7.803], [5.592, 3.574, 6.055], [1.264, 4.377, 10.68], [9.53, 8.482, 6.398], [0.432, 0.506, 7.727], [6.58, 5.996, 6.112], [1.726, 0.815, 5.45], [5.989, 6.201, 10.75], [4.114, 5.325, 7.046], [0.811, 6.047, 8.738], [7.326, 1.817, 5.774], [7.275, 7.076, 11.348], [4.758, 9.81, 12.48], [4.108, 0.536, 11.676], [5.026, 8.275, 12.937], [1.43, 6.865, 7.486], [7.915, 3.424, 11.371], [1.761, 5.754, 6.335], [9.426, 5.245, 13.009], [3.361, 5.69, 9.978], [8.563, 4.352, 5.503], [6.578, 7.976, 12.504], [5.712, 1.647, 7.887], [4.445, 9.73, 7.851], [5.797, 2.002, 6.316], [8.002, 0.092, 12.563], [2.737, 7.598, 8.117], [9.898, 2.016, 5.808], [7.767, 2.613, 22.271], [9.241, 9.612, 23.655], [6.483, 9.602, 18.415], [9.242, 2.612, 23.656], [1.403, 7.862, 22.552], [6.386, 7.817, 20.364], [0.036, 4.36, 24.023], [2.516, 6.112, 22.268], [6.39, 7.709, 16.634], [5.237, 6.114, 22.074], [8.095, 0.863, 24.084], [2.844, 4.362, 24.082], [7.765, 6.115, 22.272], [0.674, 6.723, 18.26], [4.831, 2.484, 20.058], [2.497, 7.907, 18.526], [0.036, 7.863, 24.026], [6.079, 1.053, 16.69], [5.236, 9.612, 22.074], [5.026, 9.69, 19.983], [3.513, 9.884, 18.276], [-0.224, 6.38, 19.98], [-0.01, 2.611, 22.068], [5.285, 0.862, 24.031], [2.519, 2.612, 22.267], [8.096, 7.864, 24.084], [3.99, 2.611, 23.658], [8.583, 0.048, 16.53], [6.654, 0.864, 22.559], [2.843, 0.863, 24.081], [3.705, 4.14, 20.067], [1.0, 0.336, 16.17], [6.655, 4.363, 22.558], [1.105, 2.263, 18.232], [4.79, 5.968, 19.988], [-0.065, 9.652, 19.985], [-0.013, 9.611, 22.069], [6.276, 4.39, 20.447], [-0.012, 6.113, 22.069], [8.097, 4.365, 24.083], [7.448, 7.64, 18.551], [6.652, 7.864, 22.561], [1.406, 4.361, 22.552], [1.063, 0.835, 20.493], [2.365, 4.161, 18.236], [-0.158, 6.173, 16.472], [5.38, 5.256, 14.055], [3.987, 9.612, 23.659], [1.186, 7.928, 20.429], [6.427, 3.967, 16.146], [0.793, 4.39, 20.024], [7.468, 4.297, 18.682], [1.404, 0.863, 22.552], [9.241, 6.113, 23.655], [8.434, 5.93, 19.439], [5.285, 4.362, 24.028], [8.199, 2.154, 14.59], [3.988, 6.111, 23.658], [5.24, 2.612, 22.074], [7.491, 1.008, 18.323], [0.993, 9.527, 18.2], [6.033, 5.939, 18.365], [2.843, 7.862, 24.08], [0.693, 7.815, 15.699], [0.036, 0.863, 24.023], [6.498, 0.906, 20.276], [3.125, 6.0, 18.696], [9.1, 8.22, 19.811], [-0.083, 2.452, 19.903], [2.515, 9.613, 22.268], [7.764, 9.613, 22.271], [5.284, 7.862, 24.033], [3.521, 2.259, 18.199], [9.573, 9.514, 14.472], [2.185, 0.726, 17.586], [3.654, 7.75, 16.827], [3.932, 0.784, 20.412], [10.198, 9.335, 16.254], [1.137, 4.717, 16.754], [8.092, 0.22, 14.485], [9.278, 0.638, 19.253], [3.908, 7.949, 19.983], [3.52, 0.965, 16.176], [4.806, 2.492, 16.597], [8.184, 3.68, 15.74], [3.926, 4.273, 16.824], [8.406, 2.624, 17.256], [5.094, 9.478, 16.281], [5.001, 6.153, 15.973], [8.672, 5.104, 17.075], [4.046, 7.214, 12.156], [6.02, 2.75, 18.378], [9.044, 3.772, 12.471], [9.094, 7.951, 17.155], [4.741, 2.723, 14.69], [3.139, 4.483, 12.647], [6.462, 9.972, 14.658], [8.597, 3.114, 19.737], [4.833, 3.686, 13.084]]}, "run_times": ["melt and quench of 2 cells with the learned potential PET-MAD, 64 runs (171 atoms): 2,213 to 5,624 s each on 4 vCPUs (AMD EPYC, Intel Xeon).", "r²SCAN relaxation, 128 runs (171 atoms): 453 to 12,162 s each on 16 vCPUs (AMD EPYC, Intel Xeon).", "HSE06 single point, 4 runs (171 atoms): 829 to 1,451 s each on 16 vCPUs (Intel Xeon)."]}